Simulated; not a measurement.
{"formula": "NiSbO(PO4)2", "space_group": "Pnma", "property": "Mössbauer parameters", "of": {"nucleus": "121Sb"}, "method": {"name": "r²SCAN", "program": "dft", "known_error": "In our tests its isomer shifts missed 16 measured ones by 0.5 mm/s on average, and its quadrupole couplings missed 83 measured ones of various elements, three of them Sb's, by 10% in the median."}, "notes": ["The parameters are for atoms at rest. Velocities are for the γ ray of 37.13 keV. They are calculated without the U, on the structure and in the magnetic order that r²SCAN+U gave. The coupling is eQVzz, for the ground level's tabulated quadrupole moment Q of −543 mb (Stone, IAEA, INDC(NDS)-0833, 2021).", "The hyperfine field rests on the calculated magnetic order, leaves out its orbital and dipolar parts, and isn't given as a value. At Sb in Pd₂MnSb it was 15% too large (Phys. Rev. C 13, OSTI 7362589).", "The isomer shift is against InSb, from the density at the nucleus by a straight line that is fitted to the measured shifts of 16 sites. In our tests that line put InSb itself at +0.47 mm/s, and not at zero. How well it ranks similar crystals hasn't been tested.", "Spin–orbit coupling is left out, which can move the gradients at and beside Sb. In our tests it moved some heavy elements' by next to nothing, and Bi's in Bi₂Se₃ by over half.", "The gradients are those of the magnetic state, whose order, uneven filling of the orbitals or slight distortion can give a site a gradient or an asymmetry that the structure's symmetry forbids.", "The remaining notes are on the crystal's structure and ground state.", "In our tests on oxides, the gap in r²SCAN with a U missed measured ones by 0.5 eV on average, and was about as often too wide as too narrow.", "r²SCAN+U can choose the wrong magnetic order, or give one to a crystal that really has none."], "caution": "The crystal's structure or ground state is in some doubt; see the notes after the results.", "values": {"sites": {"Sb": {"isomer_shift_mm_per_s": 8.97, "quadrupole_coupling_mm_per_s": 5.69, "Vzz_1e21_V_per_m2": -13.0, "asymmetry": 0.18, "Vzz_axis": "towards a neighbouring O", "contact_hyperfine_field_T": null}}}, "structure": {"cell": {"a": 13.649, "b": 6.31, "c": 7.776}, "sites": [["Ni", "4a", 0, 0, 0], ["Sb", "4c", 0.1218, 0.25, 0.3399], ["P", "4c", 0.3112, 0.25, 0.4228], ["P", "4c", 0.4428, 0.25, 0.8439], ["O", "4c", 0.0085, 0.25, 0.4977], ["O", "4c", 0.0357, 0.25, 0.1439], ["O", "4c", 0.2163, 0.25, 0.5381], ["O", "4c", 0.2584, 0.25, 0.242], ["O", "4c", 0.5002, 0.25, 0.676], ["O", "8d", 0.1268, 0.5596, 0.3513], ["O", "8d", 0.1307, 0.5466, 0.9511]], "relaxed_in": "r²SCAN+U (U = 2.4 eV on Ni)", "starting_structure": "a calculated one from the Alexandria database"}, "ground_state": {"method": "r²SCAN+U", "program": "dft", "energy_above_hull_meV_per_atom": 109, "magnetic_order": "antiferromagnetic"}, "notes_on_the_results": {"notes": ["At Sb the calculation gives a contact hyperfine field of zero.", "By Löwdin's projections, Sb's valence shell holds 0.94 s and 1.66 p electrons, of which the p orbital along the axis of Vzz holds 0.56 electrons, and the two across it 0.55 each on average. These counts move charge from anions to cations, so they compare only between sites with like neighbours, and to about 0.03 electron. In our tests an imbalance of under 0.2 electron followed the gradient poorly. In a few test crystals an s electron was worth about −19 mm/s of shift, and a p electron +1.", "The remaining notes are on the crystal's structure and ground state.", "The electrons with a U may settle in several states, and this is the lowest that a search found in this cell."]}, "run_times": {"this_property": ["r²SCAN single point, 3 runs (52 atoms, spin-polarised): from 75 s (18 k-points) to 3.5 min (72 k-points) on 16 vCPUs (AMD EPYC), summing to 7.2 min.", "r²SCAN single point with electric field gradients (52 atoms, 72 k-points, spin-polarised): 2.9 min on 16 vCPUs (AMD EPYC).", "Together these used 2.7 vCPU-hours."]}}